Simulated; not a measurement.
{"material": "amorphous SiO₂/largely crystalline HfO₂ with an oxide layer of 50% Sc and 50% Ta, at 10.9×10¹⁴ cations/cm²", "family": "thinner and thicker dipole layers between amorphous silica and largely crystalline hafnia", "design": {"dopant": "Ta", "codopant": "Sc", "share": 50, "cations": 12}, "added_cations_1e14_per_cm2": {"Sc": 5.44, "Ta": 5.44}, "method": "Learned potentials made this structure. NEP89 quenched the two films, and PET-MAD relaxed them, and then, with every mass set to 25 u, melted the middle of the stack at 5000 K, held it at 3200 K for 4.5 ps, cooled it to 1400 K in 9 ps and then to 100 K, and relaxed it. r²SCAN at 500 eV (PAW, Γ point, dipole correction) then relaxed it for up to 12 steps, towards 0.12 eV/Å. Atoms tagged 0 stayed where the potentials put them, and those tagged 2 moved as one body. The undoped stacks' and crystalline oxides' values were calculated beforehand in the DFT code, with the same PAW files. A threshold shift is the vacuum step of a blank, which is the same stack with a layer of HfO₂, less this stack's. The blank's layer has as many cations as this one. What HSE06 adds to the blank is taken from a blank with eight. No cell was tested for whether bonds still join the silica to the hafnia.", "check_against_measurements": "At this dose the method failed its check. With La, Al and Y, mean shifts from the blank were 0.37 V off, where predicting no shift gives 0.29, though the three came out in the measured order. From the stack with no layer, which wasn't the check's zero, they were 0.20 V off. The measured values were interpolated or scaled from other doses, and the other elements and quantities are unchecked at this one. Measured with Sc alone, in other stacks: −0.05 V for a whole film of its oxide, with fixed charge taken out (Adachi et al., ECS Transactions 11(4), 157, 2007). Measured with Ta alone, in other stacks: about +0.1 V from a cap of unknown dose (Sato et al., VLSI Symposium 2008).", "limits": "There is no silicon channel, gate metal or fixed charge, and the layer was put at the interface by hand. The potentials have no explicit long-range electrostatics. PET-MAD's energies favour large dipoles more than r²SCAN's do, so it probably exaggerates differences between layers. The slab's free faces can set its gap. The melt's height is fixed by an assumed volume for each oxide, which the added thickness mostly repeats.", "note": "This is one small glass. Its step scatters from glass to glass by 0.6 to 1.2 V, depending on the layer, so only the mean of many is a prediction. A state's shares are as the DFT code divides it among the atoms, and another division would give other shares.", "zero_of_the_shifts": "The blank only adds HfO₂ to HfO₂, which should shift nothing, yet its vacuum step lies 0.41 ± 0.05 V from that of the stack with no layer, for an unknown cause. So the zero of these shifts is unsure by about that much, and those from the blank were mostly more negative than the measured ones. This layer's mean shift is negative from the blank and positive from the stack with no layer, so the calculation doesn't show which way it moves a threshold.", "threshold_shift_of_all_cells_V": {"mean": -0.111, "standard_error": 0.075, "cells": 128, "mean_from_the_stack_with_no_layer": 0.299}, "r2SCAN": {"vacuum_step_hafnia_less_silica_eV": -1.688, "slab_gap_eV": 3.918, "highest_filled_state_shares": {"Si": 0.02, "O": 0.95, "Hf": 0.01, "Ta": 0.01, "Sc": 0.01}, "lowest_empty_state_shares": {"Si": 0.0, "O": 0.32, "Hf": 0.04, "Ta": 0.39, "Sc": 0.24}, "threshold_shift_V": -0.038, "largest_force_left_eV_per_angstrom": 0.06, "dopants": {"Sc": {"effective_coordination_number": 5.25, "oxygen_bond_angstrom": 2.092, "share_of_its_oxygens_on_Si": 0.18, "share_of_its_oxygens_on_Hf": 0.5}, "Ta": {"effective_coordination_number": 4.84, "oxygen_bond_angstrom": 1.93, "share_of_its_oxygens_on_Si": 0.12, "share_of_its_oxygens_on_Hf": 0.5}}, "Si_O_Si_bridges": 45, "oxygens_on_one_Si": 7, "O_O_bonds": 0}, "structure_from_the_learned_potentials": {"cell_angstrom": [10.5, 10.5, 31.0], "elements": "Si Si O O O O Si Si O Si Si Si O O Si O O O O O Si Si Si O Si Si O O Si Si O Si O O O O O Si Si O O O O O O O O O O O Si O Si O O O Si O O O Si O O O O O O O O Si Si O O O O O O O O Hf Hf O Hf Hf O O Hf O O Hf Hf O O O Hf O O O O O O O Hf O O Hf Hf Hf Hf O O Hf Hf O O O Hf Hf O O O O O O Hf O O Hf Hf O O O O Hf O O Hf O O O Hf O Hf O Ta O O O Ta O O O O Ta O O O Ta Sc O O O O O Sc Sc Sc O O O Ta Ta Sc O O Sc O O O O", "tags": "010100010111011111010101011000001110111100011011101101011010000110011010122222112222222112211212121211111112222112212221112122121212211111221111111111111111111111111111111111111111", "positions_angstrom": [[0.085, 1.847, 6.517], [1.099, 8.208, 9.606], [5.733, 1.923, 9.18], [1.565, 2.456, 11.588], [9.48, 2.924, 5.886], [9.494, 8.159, 6.457], [8.336, 3.964, 6.513], [1.115, 9.055, 12.568], [6.788, 7.422, 6.227], [3.172, 2.37, 11.457], [6.835, 2.227, 10.312], [3.951, 10.176, 12.477], [6.843, 3.628, 5.938], [3.295, 6.384, 11.639], [4.613, 7.288, 11.359], [2.169, 2.401, 14.638], [5.849, 6.304, 11.621], [10.143, 9.629, 12.048], [8.656, 5.58, 6.408], [0.18, 5.949, 15.038], [0.212, 9.227, 6.808], [0.353, 3.555, 11.685], [4.4, 2.756, 8.784], [10.09, 3.287, 13.112], [8.275, 7.118, 6.889], [8.729, 7.187, 9.995], [1.685, 8.884, 10.97], [4.267, 8.167, 5.446], [3.259, 9.254, 6.196], [3.869, 7.798, 8.564], [1.657, 8.867, 6.085], [5.261, 3.991, 6.199], [3.84, 3.103, 12.764], [8.266, 5.819, 10.694], [8.983, 7.763, 13.39], [4.216, 2.88, 5.574], [4.469, 8.668, 12.209], [6.625, 0.715, 13.091], [3.254, 3.591, 14.2], [3.628, 3.187, 10.131], [1.594, 2.156, 5.968], [10.28, 0.24, 6.321], [2.362, 7.375, 8.992], [4.784, 7.861, 9.864], [2.421, 10.044, 13.144], [8.092, 7.309, 8.509], [8.271, 1.735, 9.718], [3.68, 0.82, 11.339], [6.69, 3.803, 10.706], [3.715, 9.208, 7.766], [7.03, 5.178, 11.536], [8.15, 8.41, 10.899], [5.203, 6.975, 6.125], [7.392, 4.807, 13.035], [8.313, 3.641, 8.093], [7.577, 9.901, 13.004], [8.685, 8.97, 12.322], [0.012, 2.103, 8.118], [10.355, 7.218, 9.957], [4.516, 6.73, 7.564], [3.172, 1.799, 6.245], [5.078, 5.465, 5.499], [3.427, 1.845, 7.856], [1.018, 5.052, 11.765], [10.022, 3.485, 10.282], [3.462, 0.288, 5.688], [4.916, 3.97, 7.811], [10.38, 1.37, 15.68], [6.55, 1.332, 11.6], [9.313, 2.744, 8.987], [2.036, 6.001, 12.559], [0.502, 9.185, 8.426], [0.029, 4.293, 19.708], [4.09, 4.273, 23.742], [1.613, 2.517, 25.499], [4.422, 6.022, 25.553], [9.672, 2.515, 25.554], [1.613, 6.02, 25.5], [5.393, 9.484, 21.664], [9.243, 5.99, 20.085], [2.979, 9.519, 24.026], [6.862, 9.521, 25.498], [5.567, 7.768, 25.128], [0.316, 4.265, 25.129], [4.09, 0.77, 23.742], [1.562, 7.77, 23.541], [0.315, 7.766, 25.128], [2.687, 9.508, 21.886], [5.155, 0.707, 19.838], [0.318, 0.766, 25.129], [8.23, 9.518, 24.026], [7.927, 4.198, 19.858], [6.237, 3.166, 17.404], [9.342, 0.767, 23.741], [3.994, 2.409, 20.143], [6.812, 7.766, 23.541], [2.565, 4.247, 19.998], [1.613, 9.518, 25.499], [5.428, 5.997, 21.665], [6.864, 6.021, 25.501], [8.773, 5.91, 18.062], [7.916, 9.34, 21.83], [6.528, 4.246, 21.398], [1.353, 7.422, 13.079], [8.551, 7.73, 16.165], [1.197, 7.812, 21.472], [1.237, 4.276, 21.524], [2.978, 6.022, 24.027], [5.565, 0.768, 25.129], [4.421, 9.518, 25.553], [6.86, 2.518, 25.498], [3.91, 9.523, 20.2], [6.529, 0.714, 21.431], [9.673, 6.016, 25.551], [1.562, 4.269, 23.543], [3.391, 9.106, 18.119], [8.229, 2.516, 24.027], [8.229, 6.017, 24.026], [4.419, 2.522, 25.554], [7.676, 7.738, 19.525], [1.426, 0.056, 17.176], [0.173, 9.629, 21.484], [9.34, 4.264, 23.742], [2.72, 2.529, 21.854], [2.979, 2.521, 24.026], [6.812, 0.768, 23.542], [8.82, 2.231, 18.126], [5.564, 4.27, 25.13], [9.142, 2.494, 20.23], [6.81, 4.27, 23.543], [7.966, 6.081, 21.727], [1.562, 0.771, 23.541], [9.34, 7.768, 23.739], [6.514, 7.763, 21.393], [1.155, 6.128, 17.977], [2.699, 6.031, 21.856], [1.673, 0.356, 15.173], [0.701, 2.89, 17.556], [4.091, 7.77, 23.74], [9.672, 9.516, 25.553], [1.321, 0.824, 21.413], [0.147, 6.006, 21.637], [3.961, 6.037, 20.188], [0.133, 2.549, 21.688], [4.732, 4.164, 17.184], [7.93, 2.591, 21.907], [2.069, 4.404, 16.298], [7.19, 1.763, 14.129], [7.389, 7.234, 17.606], [3.742, 7.42, 15.72], [3.544, 2.97, 18.064], [6.154, 8.678, 17.075], [5.095, 0.262, 13.457], [1.711, 4.364, 18.226], [5.437, 2.493, 21.611], [9.657, 9.73, 18.089], [8.021, 0.762, 20.126], [10.268, 0.995, 17.64], [1.103, 8.489, 18.227], [3.6, 10.341, 15.613], [5.032, 7.738, 19.885], [10.311, 7.764, 19.81], [8.943, 3.87, 15.783], [5.109, 4.28, 19.847], [0.397, 3.413, 15.463], [8.238, 3.382, 13.982], [9.132, 9.542, 20.144], [6.292, 5.778, 17.233], [0.119, 1.09, 19.632], [2.562, 5.118, 13.889], [10.026, 7.666, 14.982], [4.328, 8.927, 16.56], [2.041, 6.346, 15.984], [0.951, 8.052, 16.332], [4.42, 3.878, 15.313], [8.019, 4.01, 17.544], [0.498, 9.37, 14.298], [2.423, 7.818, 19.911], [3.653, 5.593, 18.058], [2.687, 0.75, 19.962]]}, "structure_after_r2SCAN": {"cell_angstrom": [10.5, 10.5, 31.0], "elements": "Si Si O O O O Si Si O Si Si Si O O Si O O O O O Si Si Si O Si Si O O Si Si O Si O O O O O Si Si O O O O O O O O O O O Si O Si O O O Si O O O Si O O O O O O O O Si Si O O O O O O O O Hf Hf O Hf Hf O O Hf O O Hf Hf O O O Hf O O O O O O O Hf O O Hf Hf Hf Hf O O Hf Hf O O O Hf Hf O O O O O O Hf O O Hf Hf O O O O Hf O O Hf O O O Hf O Hf O Ta O O O Ta O O O O Ta O O O Ta Sc O O O O O Sc Sc Sc O O O Ta Ta Sc O O Sc O O O O", "tags": "010100010111011111010101011000001110111100011011101101011010000110011010122222112222222112211212121211111112222112212221112122121212211111221111111111111111111111111111111111111111", "positions_angstrom": [[0.085, 1.847, 6.517], [1.093, 8.196, 9.591], [5.733, 1.923, 9.18], [1.562, 2.401, 11.552], [9.48, 2.924, 5.886], [9.494, 8.159, 6.457], [8.336, 3.964, 6.513], [1.097, 9.019, 12.546], [6.788, 7.422, 6.227], [3.168, 2.321, 11.416], [6.84, 2.232, 10.303], [3.941, 10.142, 12.435], [6.843, 3.628, 5.938], [3.3, 6.345, 11.609], [4.613, 7.261, 11.345], [2.174, 2.302, 14.563], [5.854, 6.292, 11.616], [10.14, 9.644, 12.022], [8.656, 5.58, 6.408], [0.168, 5.797, 14.903], [0.212, 9.227, 6.808], [0.362, 3.508, 11.661], [4.4, 2.756, 8.784], [10.094, 3.221, 13.081], [8.275, 7.118, 6.889], [8.73, 7.19, 9.985], [1.676, 8.853, 10.964], [4.267, 8.167, 5.446], [3.259, 9.254, 6.196], [3.869, 7.798, 8.564], [1.657, 8.867, 6.085], [5.261, 3.991, 6.199], [3.85, 3.033, 12.722], [8.275, 5.829, 10.699], [8.983, 7.722, 13.292], [4.216, 2.88, 5.574], [4.454, 8.627, 12.209], [6.61, 0.692, 13.075], [3.248, 3.505, 14.152], [3.62, 3.184, 10.122], [1.594, 2.156, 5.968], [10.28, 0.24, 6.321], [2.362, 7.375, 8.992], [4.786, 7.858, 9.861], [2.411, 10.008, 13.102], [8.092, 7.309, 8.509], [8.274, 1.73, 9.716], [3.669, 0.77, 11.284], [6.703, 3.808, 10.693], [3.715, 9.208, 7.766], [7.041, 5.179, 11.524], [8.15, 8.437, 10.849], [5.203, 6.975, 6.125], [7.41, 4.803, 13.023], [8.313, 3.641, 8.093], [7.57, 9.886, 12.974], [8.685, 8.973, 12.276], [0.012, 2.103, 8.118], [10.356, 7.204, 9.949], [4.516, 6.73, 7.564], [3.172, 1.799, 6.245], [5.078, 5.465, 5.499], [3.427, 1.845, 7.856], [1.026, 5.001, 11.736], [10.012, 3.48, 10.28], [3.462, 0.288, 5.688], [4.916, 3.97, 7.811], [10.381, 1.231, 15.586], [6.565, 1.354, 11.605], [9.313, 2.744, 8.987], [2.046, 5.949, 12.52], [0.502, 9.185, 8.426], [0.008, 4.13, 19.594], [4.031, 4.089, 23.624], [1.554, 2.334, 25.382], [4.364, 5.839, 25.436], [9.613, 2.331, 25.437], [1.555, 5.836, 25.383], [5.349, 9.31, 21.554], [9.208, 5.822, 19.984], [2.921, 9.336, 23.909], [6.803, 9.337, 25.381], [5.508, 7.585, 25.011], [0.257, 4.081, 25.012], [4.031, 0.587, 23.625], [1.503, 7.586, 23.424], [0.256, 7.582, 25.01], [2.643, 9.321, 21.77], [5.119, 0.53, 19.717], [0.259, 0.582, 25.012], [8.172, 9.334, 23.909], [7.906, 4.027, 19.754], [6.216, 2.974, 17.367], [9.283, 0.583, 23.624], [3.955, 2.23, 20.022], [6.754, 7.582, 23.424], [2.542, 4.077, 19.893], [1.554, 9.334, 25.382], [5.382, 5.815, 21.559], [6.805, 5.837, 25.384], [8.779, 5.736, 17.962], [7.875, 9.164, 21.708], [6.489, 4.071, 21.277], [1.344, 7.358, 13.05], [8.559, 7.548, 16.048], [1.154, 7.631, 21.363], [1.197, 4.097, 21.404], [2.92, 5.838, 23.909], [5.506, 0.585, 25.012], [4.363, 9.335, 25.436], [6.801, 2.334, 25.381], [3.877, 9.343, 20.089], [6.486, 0.538, 21.309], [9.614, 5.832, 25.434], [1.503, 4.085, 23.426], [3.364, 8.901, 18.01], [8.17, 2.332, 23.91], [8.171, 5.833, 23.909], [4.361, 2.338, 25.437], [7.655, 7.546, 19.418], [1.427, -0.086, 17.102], [0.131, 9.45, 21.389], [9.281, 4.081, 23.625], [2.675, 2.351, 21.731], [2.921, 2.337, 23.909], [6.753, 0.584, 23.425], [8.821, 2.074, 18.025], [5.506, 4.086, 25.013], [9.105, 2.311, 20.119], [6.751, 4.086, 23.426], [7.918, 5.902, 21.623], [1.504, 0.587, 23.424], [9.282, 7.584, 23.622], [6.477, 7.585, 21.279], [1.16, 5.987, 17.875], [2.648, 5.846, 21.748], [1.699, 0.254, 15.114], [0.708, 2.713, 17.474], [4.032, 7.587, 23.622], [9.613, 9.332, 25.436], [1.28, 0.646, 21.296], [0.098, 5.824, 21.534], [3.924, 5.869, 20.087], [0.089, 2.372, 21.578], [4.748, 4.013, 17.126], [7.879, 2.404, 21.788], [2.034, 4.268, 16.189], [7.162, 1.712, 14.148], [7.401, 7.056, 17.49], [3.743, 7.282, 15.607], [3.501, 2.826, 17.956], [6.154, 8.495, 17.003], [5.077, 0.243, 13.409], [1.694, 4.205, 18.118], [5.388, 2.318, 21.488], [9.638, 9.553, 17.958], [7.974, 0.586, 20.002], [10.254, 0.821, 17.526], [1.1, 8.274, 18.117], [3.615, 10.204, 15.55], [5.006, 7.562, 19.784], [10.285, 7.593, 19.708], [8.936, 3.734, 15.706], [5.089, 4.108, 19.726], [0.372, 3.285, 15.358], [8.215, 3.319, 13.907], [9.116, 9.383, 20.024], [6.293, 5.595, 17.135], [0.068, 0.879, 19.543], [2.578, 5.044, 13.838], [10.037, 7.522, 14.862], [4.338, 8.771, 16.467], [2.05, 6.2, 15.849], [0.962, 7.894, 16.21], [4.425, 3.764, 15.253], [7.994, 3.847, 17.457], [0.498, 9.285, 14.248], [2.4, 7.626, 19.815], [3.645, 5.434, 17.976], [2.65, 0.568, 19.846]]}, "run_times": ["melt and quench of 2 cells with the learned potential PET-MAD, 64 runs (180 atoms): 2,666 to 7,675 s each on 4 vCPUs (AMD EPYC, Intel Xeon).", "r²SCAN relaxation, 128 runs (180 atoms): 144 to 955 s each on 16 vCPUs (AMD EPYC, Intel Xeon).", "HSE06 single point, 4 runs (180 atoms): 532 to 933 s each on 16 vCPUs (AMD EPYC)."]}